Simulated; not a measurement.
{"formula": "CdSO4", "space_group": "Cmcm", "property": "Seebeck coefficient against doping and temperature", "of": {"carriers": "electrons"}, "method": {"name": "Boltzmann equation at a constant relaxation time, on HSE06's bands with spin–orbit coupling, as our own script fitted them to its levels and r²SCAN's", "program": "The DFT code and BoltzTraP2 26.3.1", "known_error": "In our only tests with gaps over 1 eV in r²SCAN, on three oxides and TiCoSb, whose gaps reach 2.2 eV, it fell short of all 14 measured coefficients, typically by a third."}, "notes": ["BoltzTraP2 interpolated the bands from 153 k-points that symmetry leaves distinct, and misses further points near the edges by about 1 meV.", "Each mass is that of one parabolic band with as many electrons and the same conductivity or Seebeck coefficient.", "The values without an axis are for grains of all orientations side by side.", "While one sign of carrier conducts, the coefficient depends on how the relaxation time changes with energy, and not on its length. The second set of values has scattering in proportion to the density of states, which in doped crystals missed measurements by more, nearly always falling short, and sometimes had the wrong sign.", "The highest power factor is sought among the dopings of 10¹⁷ to 10²¹ per cm³ that give the coefficient the carriers' own sign, and leave the Fermi level within 0.5 eV of the gap.", "Doping only moves the Fermi level in the static crystal's bands, which is crude at 10²¹ per cm³. Phonon drag and polarons are left out, and whether the crystal can be so doped or so heated isn't calculated.", "The remaining notes are on the crystal's structure and ground state.", "The gap in r²SCAN is typically 20 to 30% too narrow, by our tests."], "caution": "Some of these results are doubtful; see the notes after them.", "values": {"net_doping_per_cm3": [1e+18, 1e+19, 1e+20, 1e+21], "seebeck_coefficient_microvolt_per_K": {"300 K": [-389, -200, -61, null], "600 K": [-479, -284, -113, null], "900 K": [-532, -336, -154, null]}, "seebeck_coefficient_with_scattering_by_density_of_states_microvolt_per_K": {"300 K": [-340, -158, -40, null], "600 K": [-431, -238, -79, null], "900 K": [-483, -288, -113, null]}, "seebeck_coefficient_by_axis_microvolt_per_K": {"a": {"300 K": [-389, -200, -61, null], "600 K": [-479, -284, -113, null], "900 K": [-532, -335, -154, null]}, "b": {"300 K": [-389, -199, -61, null], "600 K": [-479, -284, -113, null], "900 K": [-532, -335, -153, null]}, "c": {"300 K": [-389, -200, -62, null], "600 K": [-479, -284, -114, null], "900 K": [-533, -336, -155, null]}}, "conductivity_over_relaxation_time_1e18_per_ohm_m_s": {"300 K": [0.063, 0.62, 6.0, null], "600 K": [0.061, 0.61, 5.9, null], "900 K": [0.06, 0.6, 5.8, null]}, "conductivity_over_relaxation_time_by_axis_1e18_per_ohm_m_s": {"a": {"300 K": [0.067, 0.67, 6.5, null], "600 K": [0.066, 0.66, 6.4, null], "900 K": [0.064, 0.64, 6.3, null]}, "b": {"300 K": [0.061, 0.6, 5.8, null], "600 K": [0.059, 0.59, 5.7, null], "900 K": [0.058, 0.58, 5.6, null]}, "c": {"300 K": [0.06, 0.6, 5.8, null], "600 K": [0.059, 0.59, 5.7, null], "900 K": [0.058, 0.58, 5.6, null]}}, "fermi_level_above_the_conduction_band_bottom_eV": {"300 K": [-0.05, 0.02, 0.17, null], "600 K": [-0.16, -0.03, 0.16, null], "900 K": [-0.29, -0.1, 0.13, null]}, "conductivity_mass_in_electron_masses": {"300 K": [0.45, 0.45, 0.47, null], "600 K": [0.46, 0.46, 0.47, null], "900 K": [0.47, 0.47, 0.48, null]}, "seebeck_mass_in_electron_masses": {"300 K": [0.44, 0.44, 0.45, null], "600 K": [0.45, 0.45, 0.45, null], "900 K": [0.45, 0.45, 0.45, null]}, "highest_power_factor_over_relaxation_time_1e10_W_per_m_K2_s": {"300 K": 2.8, "600 K": 7.7, "900 K": 14}, "doping_at_that_power_factor_per_cm3": {"300 K": 3e+19, "600 K": 7e+19, "900 K": 1e+20}, "seebeck_coefficient_at_that_power_factor_microvolt_per_K": {"300 K": -129, "600 K": -132, "900 K": -136}, "gap_of_these_bands_eV": 5.03}, "structure": {"cell": {"a": 5.346, "b": 8.223, "c": 7.178}, "sites": [["Cd", "4a", 0, 0, 0], ["S", "4c", 0, 0.36, 0.25], ["O", "8f", 0, 0.2644, 0.0783], ["O", "8g", 0.2274, 0.4673, 0.25]], "relaxed_in": "r²SCAN", "starting_structure": "a calculated one from the Materials Project"}, "ground_state": {"method": "r²SCAN", "program": "dft", "energy_above_hull_meV_per_atom": 0, "magnetic_order": "none"}, "notes_on_the_results": {"notes": ["The bands are r²SCAN's, corrected by a fit to HSE06's own levels at 48 k-points. Near the edges the fit misses a point that is left out of it by about 2 meV, on average.", "The bands have a gap of 5.03 eV, against a gap of 3.80 eV in r²SCAN with spin–orbit coupling.", "Within 0.3 eV of their bottom, the conduction bands have minima at Γ (one valley).", "A null Seebeck coefficient at one doping is where the Fermi level would lie over 0.5 eV beyond the gap, which wasn't calculated."]}, "run_times": {"this_property": ["r²SCAN+SOC single point with band energies, 4 runs (12 atoms, 60 k-points): from 8 s (bands at 29 k-points) to 44 s (bands at 109 k-points) on 16 vCPUs, summing to 82 s.", "r²SCAN+SOC single point with band energies (12 atoms, 60 k-points, bands at 3 k-points): 23 s on 4 vCPUs (Intel Xeon).", "Gaussian-process model of a hybrid's correction to the bands, 3 runs: 1 to 2 s each on 4 vCPUs (AMD EPYC), summing to 4 s.", "HSE06+SOC single point with band energies, 2 runs (12 atoms, 24 k-points, light settings): 2.0 min (bands at 17 k-points) and 2.2 min (bands at 21 k-points) on 16 vCPUs (Intel Xeon).", "BoltzTraP2, band interpolation and Boltzmann transport (12 atoms, 7 bands, 153 irreducible k-points): 6 s on 4 vCPUs (AMD EPYC).", "BoltzTraP2, band interpolation and search for valleys (12 atoms, 7 bands, 153 irreducible k-points): 3 s on 4 vCPUs (AMD EPYC).", "Together these used 91 vCPU-minutes."]}}